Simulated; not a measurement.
{"formula": "Ca3Pt2Ga9", "space_group": "Immm", "property": "orbital make-up of the electronic states", "method": {"name": "r²SCAN, with Löwdin's projections of the states", "program": "our DFT code", "known_error": "In our tests on 61 crystals, our DFT code and VASP agreed within 0.05 eV on a centre and 1 point on a share nine times in ten, but another choice of orbitals often changes a share by 10 to 60% of itself, and typically moves a centre by 0.1 eV, or by 0.3 for an early metal's d and 0.7 for a metal's p."}, "notes": ["Our DFT code projects the states on free atoms' orbitals, made orthogonal by Löwdin's method, and our own script averages over energy, so counts and shares are approximate.", "A shell's centre is the mean energy of the middle 80% of its filled states, over all its element's atoms, and its marks are the means around their 10% and 90% points. Its count includes its share of the bonds, so a formally empty shell has one too.", "Energies are from the Fermi level, and states are counted down to −12 eV, or −17 for Ga 4s and Ga 4p. A shell may have gaps between its marks, so its centre is a mean and needn't be a level. Weight in a distant band can pull a mark far out, and the centre too.", "Densities of states are of both spins, and are converged to about 5%, except beside narrow peaks and in dips. Those at the Fermi level are averaged over about 0.1 eV, so beside a steep edge they take in its tail.", "The rest of the states lies in shells that aren't named, such as most elements' outer s, or in no orbital, as between the atoms. Most metals' empty p shells aren't projected on, so their neighbours' counts and shares take in part of that weight.", "The empty d shell of Ca is projected on for the shares, and not for the counts.", "The d shell of Ca is wide enough to take in part of the neighbours' states, so its weight at the Fermi level can be too high.", "These states are calculated without spin–orbit coupling, which would split Pt 5d."], "values": {"filled_shells": {"Pt 5d": {"electrons_per_atom": 9.0, "centre_eV": -3.71, "lower_mark_eV": -5.5, "upper_mark_eV": -2.0}, "Ga 4s": {"electrons_per_atom": 1.1, "centre_eV": -6.72, "lower_mark_eV": -9.8, "upper_mark_eV": -2.0}, "Ga 4p": {"electrons_per_atom": 2.4, "centre_eV": -3.42, "lower_mark_eV": -8.0, "upper_mark_eV": -0.7}}, "states_at_the_fermi_level_per_eV_per_atom": 0.31, "mean_states_per_eV_per_atom_in_ranges_from_the_fermi_level": {"−1.5 to 0 eV": 0.38, "−0.3 to 0 eV": 0.29, "0 to 0.3 eV": 0.32, "0 to 1.5 eV": 0.3}, "shares_at_the_fermi_level_percent": {"Ga 4p": 52, "Ca 3d": 22, "Pt 5d": 10, "Ga 4s": 9, "the rest": 6}, "states_at_the_fermi_level_per_eV_per_atom_of_its_element": {"Ca 3d": 0.33, "Pt 5d": 0.23, "Ga 4s": 0.043, "Ga 4p": 0.25}}, "structure": {"cell": {"a": 4.255, "b": 9.911, "c": 12.449}, "sites": [["Ca", "2a", 0, 0, 0], ["Ca", "4i", 0, 0, 0.3192], ["Pt", "4h", 0, 0.2314, 0.5], ["Ga", "2d", 0.5, 0, 0.5], ["Ga", "8l", 0, 0.2809, 0.1264], ["Ga", "8l", 0, 0.3689, 0.328]], "relaxed_in": "r²SCAN", "starting_structure": "a calculated one, made by putting other elements into a structure from the Materials Project or the Crystallography Open Database and relaxing it with the learned potential PET-OMat"}, "ground_state": {"method": "r²SCAN", "program": "our DFT code", "energy_above_hull_meV_per_atom": 35, "magnetic_order": "none"}, "notes_on_the_results": {"notes": ["Within 1.5 eV of the Fermi level the density of states, per eV and atom and averaged over about 0.1 eV, is highest (0.55) at −1.35 eV. Within 1.5 eV of the Fermi level it is lowest (0.23) at +0.95 eV."]}, "run_times": {"this_property": ["Our DFT code, r²SCAN single point with density of states, 2 runs (14 atoms, 9×9×9 k-mesh, 17×17×17 k-mesh for the density of states): 2.9 to 3.2 min each on 16 vCPUs (Intel Xeon).", "Of these, the runs added for the analysis of the shells (methods run: r²SCAN) used 51 vCPU-minutes.", "Of these, the runs added for the analysis of the Fermi level (methods run: r²SCAN) used 47 vCPU-minutes.", "A calculation may also rest on runs that weren't added for it."]}}